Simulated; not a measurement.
{"formula": "Ga2SBr2", "space_group": "P2_1/m", "property": "Bader charges", "method": {"name": "r²SCAN+rVV10, with Bader's analysis of the density", "program": "our DFT code", "known_error": "In our tests on over 100 crystals, our DFT code's and VASP's mean charges of an element differed by 0.01 e in the median, and by about 0.3 e at most, in perchlorates, where our DFT code's match a calculation with all the electrons."}, "notes": ["A Bader charge is not an oxidation state: in a salt it's usually smaller, and in an alloy it also counts how the atoms share the space.", "Our own script averages the atoms' charges, and gives any maximum of the density on a bond between two like atoms of a non-metal or metalloid to those atoms.", "The remaining notes are on the crystal's structure and ground state.", "The gap in r²SCAN+rVV10 is typically 20 to 30% too narrow, by our tests."], "structure": {"cell": {"a": 6.872, "b": 6.543, "c": 6.914, "beta": 110.18}, "sites": [["Ga", "4f", 0.153, 0.0005, 0.1531], ["S", "2e", 0.6603, 0.25, 0.6604], ["Br", "2e", 0.0731, 0.25, 0.3926], ["Br", "2e", 0.3956, 0.25, 0.0759]], "relaxed_in": "r²SCAN+rVV10", "starting_structure": "a calculated one from the Alexandria database"}, "values": {"mean_charges_e": {"Ga": 0.93, "S": -0.83, "Br": -0.52}, "mean_basin_volumes_Å3": {"Ga": 16.4, "S": 34.1, "Br": 38.4}}, "ground_state": {"method": "r²SCAN+rVV10", "program": "our DFT code", "energy_above_hull_meV_per_atom": 91, "magnetic_order": "none"}, "notes_on_the_results": {"notes": ["The remaining notes are on the crystal's structure and ground state.", "The crystal's structure is within 0.1 Å of space group Cmcm.", "The crystal's relaxation began in space group P-1 with 10 atoms in the primitive cell, and ended within 0.03 Å of the higher symmetry of space group P2_1/m."]}, "run_times": {"this_property": ["Our DFT code, r²SCAN+rVV10 single point with Bader charges (10 atoms, 144 k-points): 16 s on 16 vCPUs (Intel Xeon)."]}}